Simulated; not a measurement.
{"formula": "Y3Sc3NiTe2", "space_group": "P-62m", "property": "surface energy and work function", "of": {"face": "(1 0 -1 0)", "termination": "Y, with Te at 0.39 Å beneath it as cut"}, "method": {"name": "r²SCAN on a slab", "program": "dft", "known_error": "In our r²SCAN tests on four faces of Fe and Ni, work functions were 0.25 to 1.0 eV too low, and Fe's mean surface energy matched measurement; other magnets' are untested."}, "notes": ["The slab was started in the crystal's magnetic order, and no other was tried at the face.", "The surface stress is rough: in our test on one face of a metal, it went from 0.8 to 1.9 N/m with the mesh and the thickness.", "The cut breaks 12.6 Y–Sc (3.64 Å), 12.6 Y–Te (3.16 Å) and 6.3 Sc–Te (3.17 Å) bonds per nm², for the two new faces together.", "The slab is bare and stoichiometric. A learned potential (PET-OMat) chose its cut and starting positions, from which r²SCAN relaxed it. A reconstruction may have been missed, and no other thickness was tried.", "The values leave out spin–orbit coupling."], "caution": "The crystal's structure or ground state is in some doubt; see the notes after the results.", "structure": {"cell": {"a": 7.972, "c": 3.969}, "sites": [["Y", "3f", 0.3905, 0, 0], ["Sc", "3g", 0.7726, 0, 0.5], ["Ni", "1a", 0, 0, 0], ["Te", "2d", "1/3", "2/3", 0.5]], "relaxed_in": "r²SCAN", "starting_structure": "a calculated one from the Open Quantum Materials Database", "slab": {"atoms": 18, "thickness_A": 13.8, "surface_cell": {"a": 3.97, "b": 7.97, "gamma": 90.0}}}, "values": {"surface_energy_J_per_m2": 0.81, "work_function_eV": 3.04, "tensile_surface_stress_averaged_over_directions_N_per_m": 0.1, "outer_atoms_move_out_from_slab_middle_A": {"Y": -0.13}}, "ground_state": {"method": "r²SCAN", "program": "dft", "energy_above_hull_meV_per_atom": 10, "magnetic_order": "ferromagnetic", "kind_of_order_is_decided_in_this_method": false}, "notes_on_the_results": {"notes": ["The remaining notes are on the crystal's structure and ground state.", "The magnetic order is undecided, since the lowest states are too close to rank with confidence. DFT often gives a metal weak moments that the real one lacks, so this one's may not be real."]}, "run_times": {"this_property": ["The learned potential PET-OMat, first guess at the structure, which DFT may not use (9 atoms): 12 s on 4 vCPUs (AMD EPYC).", "The learned potential PET-OMat, screening and relaxations of candidate slabs, 3 runs (at most 96 atoms): from 19 s (1 face) to 2.6 min (9 faces) on 16 vCPUs (AMD EPYC), summing to 4.1 min.", "r²SCAN relaxation in a fixed cell, 4 runs (spin-polarised, cell with vacuum): from 2.1 min (27 atoms, 30 k-points, 5 steps) to 6.7 min (18 atoms, 50 k-points, 9 steps) on 16 vCPUs, summing to 16 min.", "r²SCAN single point, 10 runs (spin-polarised): from 33 s (9 atoms, 833 k-points) to 8.6 min (18 atoms, 98 k-points, cell with vacuum) on 16 vCPUs, summing to 37 min.", "Together these used 15 vCPU-hours.", "These runs were for 4 cuts of its faces together."]}}